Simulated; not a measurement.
{"formula": "SrAuZn2Ga", "space_group": "Imm2", "property": "Mössbauer parameters", "of": {"nucleus": "197Au"}, "method": {"name": "r²SCAN", "program": "dft", "known_error": "Those of linear gold(I) were 11 to 38% too small, and those of square-planar gold(III) up to 1.9 mm/s off, most of all where the measured one is near zero."}, "notes": ["Spin–orbit coupling is left out, which can move the gradients at and beside Au. In our tests it moved some heavy elements' by next to nothing, and Bi's in Bi₂Se₃ by over half.", "Where the asymmetry is near 1, the signs and Vzz's axis say little.", "The line was fitted to shifts from −1.47 to +2.45 mm/s, so one outside that range may be further off."], "structure": {"cell": {"a": 4.479, "b": 4.497, "c": 10.325}, "sites": [["Sr", "2a", 0, 0, 0], ["Au", "2b", 0, 0.5, 0.2522], ["Zn", "2a", 0, 0, 0.6231], ["Zn", "2b", 0, 0.5, 0.7494], ["Ga", "2a", 0, 0, 0.376]], "relaxed_in": "r²SCAN", "starting_structure": "a calculated one from the Alexandria database"}, "values": {"sites": {"Au": {"isomer_shift_mm_per_s": null, "quadrupole_splitting_mm_per_s": 1.13, "Vzz_1e21_V_per_m2": 9.38, "asymmetry": 0.93, "Vzz_axis": "along c"}}}, "ground_state": {"method": "r²SCAN", "program": "dft", "energy_above_hull_meV_per_atom": 56, "magnetic_order": "none"}, "notes_on_the_results": {"notes": ["The parameters are for atoms at rest. Velocities are for the γ ray of 77.3 keV. The splitting has the sign of eQVzz, for the ground level's tabulated quadrupole moment Q of +547 mb (Stone, IAEA, INDC(NDS)-0833, 2021).", "At Au the isomer shift comes out as +3.93 mm/s.", "By Löwdin's projections in the DFT code, Au's d orbitals hold 9.68 electrons, and dxy + dx²−y² − (dxz + dyz)/2 − dz² is 0.00, with z along the axis of Vzz. These counts move charge from anions to cations, so they compare only between sites with like neighbours, and to about 0.03 electron. A positive imbalance makes Vzz more positive, but uneven p orbitals, which aren't counted, often outweigh it.", "The isomer shift is against a source in Pt, from the density at the nucleus by a straight line that is fitted to the measured shifts of 12 sites. It misses those by nearly a fifth of their range, so the shift isn't given as a value."]}, "run_times": {"this_property": ["r²SCAN single point with electric field gradients (5 atoms, 3,888 k-points): 2.7 min on 4 vCPUs (Intel Xeon).", "r²SCAN single point with electric field gradients on a coarser k-mesh as a check (5 atoms, 2,000 k-points): 45 s on 4 vCPUs (Intel Xeon).", "r²SCAN single point (5 atoms, 864 k-points): 45 s on 4 vCPUs (Intel Xeon).", "Together these used 17 vCPU-minutes."]}}